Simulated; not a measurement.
{"formula": "Li8TaNb7O24", "space_group": "R3", "property": "point defect", "of": {"defect": "W on Ta's site"}, "method": {"name": "DD-RSH-CAM supercell at one k-point, with the atoms relaxed from where r²SCAN left them after a search in PBEsol, and corrected for its size, with r²SCAN's changes of energy in a larger supercell of 160 atoms", "program": "VASP 6.6.1, with our DFT code for the band gap and the permittivities, and pydefect 0.10.1 for the correction", "known_error": "Seventeen donors' levels were 0.19 eV from measured ones on average, but the six deeper than 0.1 eV were 0.4 off and the worst 1.7; those tests had no larger supercell and no relaxation in the hybrid."}, "notes": ["Charges from +1 to −3 were calculated, in a supercell of 80 atoms whose images lie 10.3 Å apart. There, at one mean-value k-point, away from Γ, VASP relaxed 20 defect structures with PBEsol, and then, with r²SCAN, the best at each charge that the defect held. A relaxation stops, often at its first step in the second functional, once it is predicted to gain under 4 meV more in the first or 8 meV in the second, and that gain is counted. One that runs out of steps may have up to 50 meV left. The size correction (after Kumagai and Oba) uses a static permittivity of 25 to 40 by axis.", "VASP then relaxed the perfect cell and four of the defect's structures in DD-RSH-CAM, on the same lattice. The perfect cell's atoms moved by up to 0.04 Å, which gained 0.43 eV, and the defect's structures were given the same moves beforehand. The valence-band top is the perfect cell's highest level, moved by r²SCAN's step from its k-point to the true top. The gap of 6.21 eV is DD-RSH-CAM's by our DFT code on r²SCAN's structure, plus the 0.12 eV by which relaxing widened it at the cell's k-point. These values leave out spin–orbit coupling, which narrows the ground state's gap by 0.05 eV. DD-RSH-CAM's share of exact exchange falls from 100% at short range to 20% at long range, which is the inverse of the crystal's electronic permittivity, and is half way between at 0.3 Å. Where a band edge is made of d levels whose shell isn't full, DD-RSH-CAM's gap can be far too wide: by 1 to 3 eV in the monoxides from MnO to NiO (Liu et al., 2020, J. Phys.: Condens. Matter 32, 015502). In our tests it is 0.7 eV too wide in TiO₂, whose shell is empty, and in LiCoO₂, whose cobalt has no moment, it is 6.5 eV where HSE06 gives 4.2.", "Where W has a partly filled d or f shell, its levels are less sure, since its starting structures and spins are r²SCAN's, and a hybrid too can misplace such a shell.", "But for a few atoms, the crystal's cell is nearly 4 copies of a smaller one. The smaller cell's bands and phonon branches are folded into this one's zone, so a gap may be direct, or a state or mode lie at Γ, only by that folding.", "Each charge's spin was chosen in PBEsol, at a k-point that splits degenerate levels, so a higher one may be the true one. Only the nearest neighbours are listed, so longer bonds may be left out.", "The remaining notes are on the crystal's structure and ground state.", "In a wide-gap oxide of Ti, V, Nb, Ta, Mo or W, the gap in r²SCAN is typically 0 to 15% below the measured edge of absorption, by our tests."], "caution": "Some of these results are doubtful; see the notes after them.", "structure": {"cell": {"a": 10.274, "c": 13.874}, "sites": [["Li", "3a", 0, 0, 0], ["Li", "3a", 0, 0, 0.4978], ["Li", "9b", 0.0001, 0.4999, 0.4984], ["Li", "9b", 0.1666, 0.8326, 0.3323], ["Ta", "3a", 0, 0, 0.7836], ["Nb", "3a", 0, 0, 0.2802], ["Nb", "9b", 0.0021, 0.5017, 0.281], ["Nb", "9b", 0.1666, 0.8334, 0.1135], ["O", "9b", 0.0222, 0.1717, 0.2171], ["O", "9b", 0.022, 0.3508, 0.7168], ["O", "9b", 0.0225, 0.6721, 0.2174], ["O", "9b", 0.0237, 0.8515, 0.7173], ["O", "9b", 0.1494, 0.4777, 0.217], ["O", "9b", 0.1497, 0.6719, 0.7173], ["O", "9b", 0.1616, 0.0185, 0.8834], ["O", "9b", 0.1615, 0.1445, 0.3839]], "relaxed_in": "r²SCAN", "starting_structure": "an ordered model of a disordered alloy, made by putting other elements into a structure from the Materials Project or the Crystallography Open Database and relaxing it with the learned potential PET-OMat"}, "values": {"host_band_gap_eV": 6.21, "stable_charges": null, "transition_levels": [{"charges": "+1/0", "above_valence_band_eV": 4.66, "below_conduction_band_eV": 1.54}, {"charges": "0/-1", "above_valence_band_eV": 4.85, "below_conduction_band_eV": 1.35}, {"charges": "-1/-2", "above_valence_band_eV": null, "below_conduction_band_eV": null}], "capture_of_a_carrier": {"charge_before": 0, "captures": "hole", "zero_phonon_line_eV": 4.66, "relaxation_energy_eV": 1.16, "mean_phonon_energy_meV": 90, "huang_rhys_factor": 12.9, "classical_barrier_to_nonradiative_capture_eV": 2.63, "emission_peak_if_radiative_eV": 3.5, "emission_width_at_300_K_eV": 0.79}}, "ground_state": {"method": "r²SCAN", "program": "our DFT code", "energy_above_hull_meV_per_atom": 0, "magnetic_order": "none"}, "notes_on_the_results": {"notes": ["The study in r²SCAN has these doubts. At a charge of −2, but for the move of the conduction-band bottom to HSE06's, electrons are bound hardly more deeply than in the perfect crystal, if at all, and may lie on the host. So that charge isn't counted. Whether a charge more negative than −1 is stable isn't known, since that turns on an energy that this method can't give. The hybrid started only from its structures, so a level beside a charge of −2 isn't settled here either.", "With r²SCAN, VASP also relaxed the states that are stable or nearly so in a larger supercell, of 160 atoms whose images lie 12.7 Å apart, and corrected them likewise. That changed their energies by +0.02 eV at +1, +0.05 eV at 0, +0.05 eV at −1 and +0.01 eV at −2. DD-RSH-CAM wasn't run in that cell, and its energies at those charges are given the same changes.", "As the Fermi level rises through the gap, the defect's charge seems to go from +1 to 0, then −1, then −2. (+1/0) lies 4.66 eV above the valence-band top and 1.54 eV below the conduction-band bottom. (0/−1) lies 4.85 eV above the valence-band top and 1.35 eV below the conduction-band bottom. (−1/−2) isn't settled, and came out 5.35 eV above the valence-band top and 0.86 eV below the conduction-band bottom.", "Counting from the valence-band top, the study from r²SCAN's energies, in HSE06's gap of 5.0 eV, has (+1/0) at 4.21 eV; (0/−1) at 4.31 eV; (−1/−2) at 4.80 eV. That puts (+1/0) 0.83 eV, (0/−1) 0.73 eV and (−1/−2) 0.24 eV below HSE06's conduction-band bottom. Not all of that study's levels are settled.", "At a charge of +1, it has 6 O at 1.80 to 2.05 Å, where Ta had 6 O at 1.88 to 2.10 Å. At a charge of 0, with one unpaired electron and 77% of the atoms' spin on one W, it has 6 O at 1.80 to 2.05 Å, where Ta had 6 O at 1.88 to 2.10 Å. At a charge of −1, with two unpaired electrons and 81% of the atoms' spin on one W, it has 6 O at 1.94 to 2.06 Å, where Ta had 6 O at 1.88 to 2.10 Å. At a charge of −2, with one unpaired electron and 59% of the atoms' spin on one W, it has 6 O at 1.94 to 2.05 Å, where Ta had 6 O at 1.88 to 2.10 Å.", "The defect's own relaxation in DD-RSH-CAM gained 0.01 eV at +1, 0.21 eV at 0, 0.32 eV at −1 and 0.29 eV at −2.", "At a charge of 0 the defect can capture a hole from the valence-band top, which frees 4.66 eV. The atoms then move, by 2.1 amu^½ Å in mass-weighted distance, and give 1.16 eV to phonons, so the emission peaks at 3.50 eV. Of that relaxation, 0.40 eV is the correction for the cell's size, mostly for the ions' polarisation beyond it. The motion and its forces are only those within the cell. By the forces that set off that motion, the phonons' mean energy is 90 meV, and so the Huang–Rhys factor is 13. That makes the band 0.76 eV wide at half its height in the cold, and 0.79 eV at 300 K. The two states' parabolas cross 2.6 eV up, which is the classical barrier to capture without light. Any error in DD-RSH-CAM's gap passes into these energies. Stiff modes rule the phonons' mean energy, so the Huang–Rhys factor is a lower bound. This hybrid's light wasn't checked against measurement.", "The charge 0 is stable by only 0.09 eV, which is within this method's error, so it may not be stable at all."]}, "run_times": {"this_property": ["Our DFT code, r²SCAN DFPT permittivity and Born charges with their ground state (40 atoms, 3×3×3 k-mesh, further k-points of its own for the field's response): 30 s on 16 vCPUs (AMD EPYC).", "Our DFT code, RPA@r²SCAN dielectric matrix at one q-point with its ground state (40 atoms, 1 k-point, 1,764 empty bands, 150 eV screening cutoff): 48 s on 16 vCPUs (AMD EPYC).", "Our DFT code, DD-RSH-CAM single point (40 atoms, 3×3×3 k-mesh): 2.4 min on 16 vCPUs (AMD EPYC).", "Our DFT code, DD-RSH-CAM's screened stand-in single point with band energies (40 atoms, 3×3×3 k-mesh, bands at 6 k-points): 6.2 min on 16 vCPUs (AMD EPYC).", "Our DFT code, HSE06 single point with band energies (40 atoms, 3×3×3 k-mesh, bands at 6 k-points): 4.4 min on 16 vCPUs (AMD EPYC).", "Our DFT code, r²SCAN single point with band energies (40 atoms, 54 k-points, bands at 4 k-points): 17 s on 16 vCPUs (AMD EPYC).", "Our DFT code, r²SCAN DFPT Γ-point phonons, permittivity and Born charges with their ground state (40 atoms, 3×3×3 k-mesh, further k-points of its own for the field's response): 2.0 min on 16 vCPUs (AMD EPYC).", "pydefect, finite-size charge corrections, 29 runs: 1 to 3 s each on 4 vCPUs (AMD EPYC), summing to 66 s.", "Its runs, timed or not, include those on the perfect crystal, and the semilocal search for the defect's structures."]}}